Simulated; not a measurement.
{"material": "Mg₂La on N-terminated diamond(110)", "family": "contacts to diamond", "design": {"semiconductor": "diamond", "face": "(110)", "contact": "Mg2La", "termination": "N"}, "name": "Mg₂La on N-terminated diamond(110)", "semiconductor": "diamond", "semiconductor_face": "(110)", "contact": "Mg2La", "contact_structure": "relaxed from COD 2206344", "contact_space_group": "Fd-3m", "spin": "none, so any magnetic order is left out", "terminating_element": "N", "segregated_element": null, "method": "Periodic cells of alternating semiconductor and contact, each with two interfaces and its own orientation of the contact, which takes the strain. The learned potential PET-MAD chose each cell's endings and arrangement. Our DFT code then relaxed all but the semiconductor's middle in r²SCAN (PAW, 480 eV). A barrier joins r²SCAN's Fermi level to the bulk's HSE06 band edges through the electrostatic potential in that middle, with spin–orbit coupling in the valence edge. It and the interface energy are means of the cell's two interfaces. The interface energy is against the bulk semiconductor and the strained contact, whose strain energy is the learned potential's, at the chemical potentials given, which are in the middle of any range that is left free, and against the pure element for any added atoms. That with no reservoir has each cell at the potentials that favour it least, of those that the two crystals allow. A relaxation has settled once its forces are under 0.12 eV/Å and the next step promises under 0.03 eV, or once they are under 0.35 eV/Å and two steps have gained under 0.03 eV.", "check_against_measurements": {"summary": "This method failed its comparison with measurements on such contacts. Against published hole barriers of 38 contacts on bare or terminated diamond, it was 0.62 eV off (root mean square), and 0.31 eV too high on average. The difference between two contacts or terminations was 0.66 eV off, which ties with the 0.67 eV of predicting none. Compounds and interface energies are unchecked. That comparison came before terminated faces were made to keep their order, and a rerun of most of those cases was no better. The calculated gap is 5.30 eV, against a measured 5.47 (as quoted by Baumann and Nemanich, Journal of Applied Physics 83, 2072, 1998). So these values are this method's, and aren't known to be a real contact's.", "properties": {}}, "notes": ["with one cell, the barrier is that of the arrangement found, and another search could give a different one", "every interface is clean and at 0 K; the search lets the outer 3 to 4 Å of each crystal mix, which for a reactive metal can take up most or all of the contact, as that may be only 11 Å thick", "the search is short and can miss the lowest arrangement, and the barriers have no image lowering or band bending", "the k-mesh is shifted to leave out the zone's centre, so states at a band's very edge aren't sampled; a negative barrier means that the Fermi level lies in the band, and its size is rough", "VASP supplied the band edges' small steps from the k-mesh to the true extrema, and the spin–orbit shift", "each face has one terminating atom for each of its outer atoms, and the search favoured arrangements that keep that layer on it under the contact"], "electron_barrier_eV": 2.33, "hole_barrier_eV": 2.96, "hse06_band_gap_eV": 5.3, "interface_energy_J_per_m2": 4.26, "interface_energy_with_no_reservoir_J_per_m2": 4.3, "values_are": "means over the cells", "cells_without_a_result": 0, "barrier_standard_error_eV": 0.17, "barrier_standard_error_is": "from the 0.17 eV by which such a contact's cells usually scatter", "chemical_potentials_against_the_elements_eV": {"C": 0.0, "Mg": -0.12, "La": -0.23}, "cells": [{"contact_face": "(110)", "contact_strains_percent": [-0.8, -0.8], "area_angstrom2": 53.8, "formula": "C192La10Mg18N24", "electron_barrier_eV": 2.33, "hole_barrier_eV": 2.96, "interface_energy_J_per_m2": 4.26, "k_mesh": [4, 4, 1], "largest_force_eV_per_angstrom": 0.165, "relaxation_settled": true, "thickest_mixed_layer_angstrom": 0.0, "contact_atoms": 28, "contact_atoms_over_3.6_angstrom_from_the_semiconductors": 20, "structure_from_the_learned_potential": {"lattice_angstrom": [[5.035, 3.561, 0.0], [-5.035, 7.121, 0.0], [-1.22, 1.768, 37.683]], "species": ["Mg", "Mg", "La", "La", "Mg", "Mg", "La", "Mg", "La", "Mg", "N", "N", "N", "N", "N", "N", "N", "N", "N", "N", "N", "N", "C", "C", "C", "C", "C", "C", "C", "C", "C", "C", "C", "C", "C", "C", "C", "C", "C", "C", "C", "C", "C", "C", "C", "C", "C", "C", "C", "C", "C", "C", "C", "C", "C", "C", "C", "C", "C", "C", "C", "C", "C", "C", "C", "C", "C", "C", "C", "C", "C", "C", "C", "C", "C", "C", "C", "C", "C", "C", "C", "C", "C", "C", "C", "C", "C", "C", "C", "C", "C", "C", "C", "C", "C", "C", "C", "C", "C", "C", "C", "C", "C", "C", "C", "C", "C", "C", "C", "C", "C", "C", "C", "C", "C", "C", "C", "C", "C", "C", "C", "C", "C", "C", "C", "C", "C", "C", "C", "C", "C", "C", "C", "C", "C", "C", "C", "C", "C", "C", "C", "C", "C", "C", "C", "C", "C", "C", "C", "C", "C", "C", "C", "C", "C", "C", "C", "C", "C", "C", "C", "C", "C", "C", "C", "C", "C", "C", "C", "C", "C", "C", "C", "C", "C", "C", "C", "C", "C", "C", "C", "C", "C", "C", "C", "C", "C", "C", "C", "C", "C", "C", "C", "C", "C", "C", "C", "C", "C", "C", "C", "C", "C", "C", "C", "C", "C", "C", "C", "C", "C", "C", "C", "C", "N", "N", "N", "N", "N", "N", "N", "N", "N", "N", "N", "N", "Mg", "La", "Mg", "La", "Mg", "Mg", "La", "La", "Mg", "Mg", "Mg", "Mg", "Mg", "La", "Mg", "La", "Mg", "Mg"], "cartesian_positions_angstrom": [[-0.645, 7.865, -15.786], [-3.154, 6.082, -15.769], [0.032, 4.25, -15.659], [3.69, 4.385, -15.616], [1.828, 1.656, -14.275], [1.928, 6.968, -14.208], [-0.031, 9.591, -12.554], [1.915, 4.219, -12.515], [-1.325, 6.229, -12.507], [-0.631, 2.499, -12.506], [2.901, 3.408, -10.819], [-2.849, 6.867, -10.734], [-0.919, 8.212, -10.727], [0.911, 4.572, -10.714], [-1.576, 4.536, -10.706], [0.193, 3.506, -10.693], [3.895, 4.4, -10.619], [2.437, 7.151, -10.618], [-3.79, 7.923, -10.631], [0.034, 7.191, -10.571], [1.237, 7.96, -10.548], [0.053, 0.055, -10.463], [2.628, 2.646, -9.543], [1.185, 5.331, -9.473], [2.487, 6.209, -9.465], [1.333, 1.778, -9.486], [0.046, 2.679, -9.47], [-1.249, 1.794, -9.46], [-1.356, 5.343, -9.47], [-1.178, 8.896, -9.445], [-2.608, 6.209, -9.436], [-0.058, 6.239, -9.415], [1.24, 8.862, -9.344], [0.029, 9.804, -9.325], [2.539, 3.561, -8.245], [1.252, 4.441, -8.215], [0.002, 3.553, -8.205], [-1.282, 4.438, -8.206], [-2.528, 7.123, -8.196], [-1.253, 7.998, -8.194], [3.789, 4.463, -8.178], [2.503, 7.087, -8.173], [1.285, 0.916, -8.173], [-0.023, 7.098, -8.146], [1.242, 7.978, -8.134], [0.022, 0.014, -8.13], [2.521, 2.679, -6.941], [1.258, 5.327, -6.931], [-0.004, 2.675, -6.928], [-2.523, 6.224, -6.923], [1.263, 1.793, -6.922], [-1.262, 8.904, -6.928], [-1.27, 5.324, -6.923], [-1.26, 1.779, -6.915], [2.514, 6.219, -6.912], [-0.011, 6.208, -6.911], [0.002, 9.798, -6.89], [1.254, 8.89, -6.893], [1.255, 4.443, -5.67], [3.778, 4.448, -5.655], [2.518, 3.567, -5.676], [-0.004, 3.559, -5.669], [1.266, 0.889, -5.659], [-1.266, 4.444, -5.662], [-2.515, 7.116, -5.663], [-1.261, 8.009, -5.666], [-0.003, 7.113, -5.657], [2.514, 7.116, -5.657], [-5.033, 7.121, -5.647], [1.257, 8.007, -5.644], [1.253, 5.338, -4.41], [-1.263, 1.783, -4.404], [2.517, 2.674, -4.413], [-0.004, 2.673, -4.407], [1.258, 1.785, -4.41], [-0.005, 6.229, -4.402], [-1.262, 5.339, -4.405], [-1.263, 8.901, -4.408], [-2.518, 6.229, -4.403], [-0.003, 9.792, -4.396], [2.511, 6.228, -4.405], [-3.779, 5.342, -4.396], [-2.518, 7.121, -3.147], [1.259, 8.011, -3.147], [2.518, 3.561, -3.147], [-3.777, 8.011, -3.147], [0.0, 3.561, -3.147], [3.777, 4.451, -3.147], [0.0, 7.121, -3.147], [-1.259, 4.451, -3.147], [0.0, 0.0, -3.147], [-1.259, 8.011, -3.147], [-2.518, 3.561, -3.147], [1.259, 4.451, -3.147], [-1.259, 8.902, -1.888], [-2.518, 6.231, -1.888], [3.777, 5.341, -1.888], [2.518, 2.67, -1.888], [1.259, 5.341, -1.888], [0.0, 2.67, -1.888], [-3.777, 5.341, -1.888], [0.0, 6.231, -1.888], [1.259, 1.78, -1.888], [0.0, 9.792, -1.888], [-1.259, 5.341, -1.888], [2.518, 6.231, -1.888], [0.0, 0.0, -0.629], [-1.259, 8.011, -0.629], [0.0, 3.561, -0.629], [3.777, 4.451, -0.629], [-2.518, 3.561, -0.629], [1.259, 4.451, -0.629], [-2.518, 7.121, -0.629], [1.259, 8.011, -0.629], [2.518, 3.561, -0.629], [1.259, 0.89, -0.629], [0.0, 7.121, -0.629], [-1.259, 4.451, -0.629], [1.259, 1.78, 0.629], [0.0, 9.792, 0.629], [1.259, 5.341, 0.629], [0.0, 2.67, 0.629], [-1.259, 5.341, 0.629], [2.518, 6.231, 0.629], [-1.259, 8.902, 0.629], [-2.518, 6.231, 0.629], [-1.259, 1.78, 0.629], [2.518, 2.67, 0.629], [-3.777, 5.341, 0.629], [0.0, 6.231, 0.629], [2.518, 3.561, 1.888], [1.259, 0.89, 1.888], [-2.518, 3.561, 1.888], [1.259, 4.451, 1.888], [0.0, 7.121, 1.888], [-1.259, 4.451, 1.888], [0.0, 0.0, 1.888], [-1.259, 8.011, 1.888], [0.0, 3.561, 1.888], [3.777, 4.451, 1.888], [-2.518, 7.121, 1.888], [1.259, 8.011, 1.888], [-1.259, 1.78, 3.147], [2.518, 2.67, 3.147], [-1.259, 5.341, 3.147], [2.518, 6.231, 3.147], [-3.777, 5.341, 3.147], [0.0, 6.231, 3.147], [1.259, 1.78, 3.147], [0.0, 9.792, 3.147], [1.259, 5.341, 3.147], [0.0, 2.67, 3.147], [-1.259, 8.902, 3.147], [-2.518, 6.231, 3.147], [3.775, 4.453, 4.397], [-0.004, 0.001, 4.398], [1.256, 8.009, 4.403], [-1.262, 4.45, 4.407], [-1.267, 8.01, 4.402], [-3.779, 8.01, 4.403], [2.517, 3.562, 4.407], [-0.006, 7.124, 4.407], [-2.523, 7.119, 4.405], [-2.521, 3.559, 4.407], [0.001, 3.563, 4.409], [1.26, 4.452, 4.413], [-1.257, 1.782, 5.645], [-0.002, 9.789, 5.645], [-1.26, 8.894, 5.655], [1.255, 8.897, 5.658], [2.517, 2.666, 5.662], [-1.26, 5.344, 5.665], [2.522, 6.233, 5.663], [-2.524, 6.226, 5.663], [-0.0, 6.229, 5.668], [0.006, 2.671, 5.661], [1.26, 1.778, 5.664], [1.263, 5.349, 5.678], [5.033, 3.553, 6.893], [3.777, 4.458, 6.888], [-1.269, 7.993, 6.91], [-2.515, 3.565, 6.92], [-2.528, 7.108, 6.925], [2.515, 3.56, 6.923], [0.01, 3.577, 6.922], [1.257, 8.001, 6.914], [-0.0, 7.109, 6.931], [-1.257, 4.459, 6.924], [1.256, 0.886, 6.92], [1.268, 4.46, 6.943], [-1.241, 1.8, 8.127], [-0.019, 9.765, 8.136], [-1.282, 8.879, 8.146], [0.022, 2.696, 8.168], [2.53, 6.254, 8.182], [2.525, 2.657, 8.188], [1.243, 8.873, 8.174], [1.246, 1.79, 8.189], [-1.254, 5.336, 8.206], [-2.539, 6.221, 8.204], [-0.004, 6.228, 8.218], [1.283, 5.349, 8.242], [3.803, 4.47, 9.323], [-0.018, 10.647, 9.349], [-1.308, 8.027, 9.418], [1.174, 0.873, 9.428], [2.597, 3.559, 9.438], [-2.497, 3.581, 9.465], [-1.202, 4.463, 9.469], [-2.609, 7.13, 9.466], [0.081, 3.556, 9.475], [1.238, 7.997, 9.468], [-0.064, 7.118, 9.478], [1.369, 4.432, 9.538], [-1.21, 1.849, 10.462], [-0.018, 9.748, 10.554], [-1.214, 8.976, 10.572], [-0.01, 2.586, 10.623], [2.633, 6.191, 10.624], [1.18, 8.943, 10.622], [-1.047, 5.278, 10.698], [-2.828, 6.321, 10.702], [2.867, 2.87, 10.718], [-0.345, 6.353, 10.716], [0.93, 1.533, 10.728], [1.642, 5.198, 10.812], [-1.852, 4.254, 12.499], [-2.555, 8.005, 12.503], [0.684, 6.0, 12.52], [3.796, 4.229, 12.546], [0.706, 8.73, 14.21], [0.61, 3.425, 14.281], [2.477, 6.146, 15.63], [-1.19, 6.02, 15.662], [0.664, 0.724, 15.767], [3.17, 2.51, 15.785], [0.661, 8.735, 17.299], [0.642, 3.402, 17.315], [-1.869, 4.288, 18.84], [3.811, 4.27, 18.84], [0.649, 6.071, 18.841], [-2.504, 7.869, 18.844], [0.643, 3.407, 20.369], [0.658, 8.734, 20.383]]}, "structure_relaxed_in_r2scan": {"lattice_angstrom": [[5.035, 3.561, 0.0], [-5.035, 7.121, 0.0], [-1.167, 1.734, 37.806]], "species": ["Mg", "Mg", "La", "La", "Mg", "Mg", "La", "Mg", "La", "Mg", "N", "N", "N", "N", "N", "N", "N", "N", "N", "N", "N", "N", "C", "C", "C", "C", "C", "C", "C", "C", "C", "C", "C", "C", "C", "C", "C", "C", "C", "C", "C", "C", "C", "C", "C", "C", "C", "C", "C", "C", "C", "C", "C", "C", "C", "C", "C", "C", "C", "C", "C", "C", "C", "C", "C", "C", "C", "C", "C", "C", "C", "C", "C", "C", "C", "C", "C", "C", "C", "C", "C", "C", "C", "C", "C", "C", "C", "C", "C", "C", "C", "C", "C", "C", "C", "C", "C", "C", "C", "C", "C", "C", "C", "C", "C", "C", "C", "C", "C", "C", "C", "C", "C", "C", "C", "C", "C", "C", "C", "C", "C", "C", "C", "C", "C", "C", "C", "C", "C", "C", "C", "C", "C", "C", "C", "C", "C", "C", "C", "C", "C", "C", "C", "C", "C", "C", "C", "C", "C", "C", "C", "C", "C", "C", "C", "C", "C", "C", "C", "C", "C", "C", "C", "C", "C", "C", "C", "C", "C", "C", "C", "C", "C", "C", "C", "C", "C", "C", "C", "C", "C", "C", "C", "C", "C", "C", "C", "C", "C", "C", "C", "C", "C", "C", "C", "C", "C", "C", "C", "C", "C", "C", "C", "C", "C", "C", "C", "C", "C", "C", "C", "C", "C", "C", "N", "N", "N", "N", "N", "N", "N", "N", "N", "N", "N", "N", "Mg", "La", "Mg", "La", "Mg", "Mg", "La", "La", "Mg", "Mg", "Mg", "Mg", "Mg", "La", "Mg", "La", "Mg", "Mg"], "cartesian_positions_angstrom": [[-0.946, 7.991, -15.822], [-3.456, 6.22, -15.788], [-0.264, 4.343, -15.688], [3.374, 4.539, -15.763], [1.521, 1.754, -14.314], [1.594, 7.109, -14.264], [-0.369, 9.707, -12.663], [1.765, 4.291, -12.554], [-1.555, 6.369, -12.569], [-0.979, 2.924, -12.406], [2.901, 3.422, -10.823], [-2.837, 6.89, -10.678], [-0.919, 8.248, -10.748], [0.949, 4.567, -10.697], [-1.58, 4.576, -10.751], [0.25, 3.468, -10.686], [3.893, 4.411, -10.624], [2.428, 7.176, -10.638], [-3.773, 7.927, -10.609], [0.031, 7.201, -10.614], [1.229, 7.978, -10.586], [0.057, 0.055, -10.496], [2.622, 2.657, -9.543], [1.182, 5.344, -9.486], [2.496, 6.231, -9.477], [1.332, 1.761, -9.458], [0.076, 2.671, -9.473], [-1.239, 1.796, -9.47], [-1.356, 5.351, -9.492], [-1.185, 8.901, -9.454], [-2.605, 6.217, -9.42], [-0.061, 6.258, -9.443], [1.232, 8.86, -9.353], [0.024, 9.814, -9.338], [2.539, 3.573, -8.241], [1.255, 4.454, -8.217], [0.008, 3.557, -8.208], [-1.274, 4.439, -8.215], [-2.53, 7.125, -8.176], [-1.256, 7.999, -8.192], [3.788, 4.476, -8.183], [2.505, 7.096, -8.179], [1.287, 0.913, -8.156], [-0.033, 7.096, -8.156], [1.232, 7.974, -8.142], [0.021, 0.026, -8.133], [2.524, 2.686, -6.946], [1.256, 5.331, -6.935], [0.003, 2.676, -6.931], [-2.523, 6.226, -6.92], [1.27, 1.798, -6.92], [-1.262, 8.908, -6.934], [-1.27, 5.327, -6.933], [-1.259, 1.787, -6.921], [2.513, 6.223, -6.919], [-0.012, 6.211, -6.918], [0.002, 9.799, -6.898], [1.252, 8.892, -6.904], [1.26, 4.45, -5.671], [3.779, 4.456, -5.661], [2.522, 3.567, -5.675], [-0.0, 3.562, -5.67], [1.262, 0.897, -5.66], [-1.263, 4.446, -5.67], [-2.517, 7.123, -5.663], [-1.26, 8.015, -5.668], [-0.007, 7.114, -5.662], [2.514, 7.118, -5.661], [-5.034, 7.124, -5.652], [1.254, 8.007, -5.656], [1.258, 5.341, -4.408], [-1.259, 1.783, -4.404], [2.519, 2.673, -4.411], [0.0, 2.672, -4.408], [1.26, 1.784, -4.404], [-0.004, 6.228, -4.405], [-1.263, 5.338, -4.408], [-1.26, 8.903, -4.406], [-2.52, 6.231, -4.405], [0.001, 9.793, -4.399], [2.517, 6.23, -4.405], [-3.778, 5.338, -4.401], [-2.518, 7.121, -3.147], [1.259, 8.011, -3.147], [2.518, 3.561, -3.147], [-3.777, 8.011, -3.147], [0.0, 3.561, -3.147], [3.777, 4.451, -3.147], [0.0, 7.121, -3.147], [-1.259, 4.451, -3.147], [0.0, 0.0, -3.147], [-1.259, 8.011, -3.147], [-2.518, 3.561, -3.147], [1.259, 4.451, -3.147], [-1.259, 8.902, -1.888], [-2.518, 6.231, -1.888], [3.777, 5.341, -1.888], [2.518, 2.67, -1.888], [1.259, 5.341, -1.888], [0.0, 2.67, -1.888], [-3.777, 5.341, -1.888], [0.0, 6.231, -1.888], [1.259, 1.78, -1.888], [0.0, 9.792, -1.888], [-1.259, 5.341, -1.888], [2.518, 6.231, -1.888], [0.0, 0.0, -0.629], [-1.259, 8.011, -0.629], [0.0, 3.561, -0.629], [3.777, 4.451, -0.629], [-2.518, 3.561, -0.629], [1.259, 4.451, -0.629], [-2.518, 7.121, -0.629], [1.259, 8.011, -0.629], [2.518, 3.561, -0.629], [1.259, 0.89, -0.629], [0.0, 7.121, -0.629], [-1.259, 4.451, -0.629], [1.259, 1.78, 0.629], [0.0, 9.792, 0.629], [1.259, 5.341, 0.629], [0.0, 2.67, 0.629], [-1.259, 5.341, 0.629], [2.518, 6.231, 0.629], [-1.259, 8.902, 0.629], [-2.518, 6.231, 0.629], [-1.259, 1.78, 0.629], [2.518, 2.67, 0.629], [-3.777, 5.341, 0.629], [0.0, 6.231, 0.629], [2.518, 3.561, 1.888], [1.259, 0.89, 1.888], [-2.518, 3.561, 1.888], [1.259, 4.451, 1.888], [0.0, 7.121, 1.888], [-1.259, 4.451, 1.888], [0.0, 0.0, 1.888], [-1.259, 8.011, 1.888], [0.0, 3.561, 1.888], [3.777, 4.451, 1.888], [-2.518, 7.121, 1.888], [1.259, 8.011, 1.888], [-1.259, 1.78, 3.147], [2.518, 2.67, 3.147], [-1.259, 5.341, 3.147], [2.518, 6.231, 3.147], [-3.777, 5.341, 3.147], [0.0, 6.231, 3.147], [1.259, 1.78, 3.147], [0.0, 9.792, 3.147], [1.259, 5.341, 3.147], [0.0, 2.67, 3.147], [-1.259, 8.902, 3.147], [-2.518, 6.231, 3.147], [3.779, 4.453, 4.4], [-0.001, -0.002, 4.4], [1.259, 8.01, 4.405], [-1.26, 4.453, 4.408], [-1.262, 8.009, 4.405], [-3.777, 8.011, 4.406], [2.52, 3.561, 4.407], [-0.0, 7.12, 4.408], [-2.521, 7.119, 4.407], [-2.518, 3.561, 4.406], [0.0, 3.565, 4.404], [1.262, 4.45, 4.41], [-1.256, 1.785, 5.652], [-0.004, 9.788, 5.654], [-1.264, 8.895, 5.663], [1.255, 8.898, 5.662], [2.515, 2.671, 5.668], [-1.26, 5.343, 5.671], [2.519, 6.234, 5.663], [-2.522, 6.226, 5.669], [0.002, 6.228, 5.672], [0.005, 2.679, 5.661], [1.258, 1.779, 5.666], [1.263, 5.344, 5.675], [5.029, 3.553, 6.902], [3.778, 4.46, 6.898], [-1.27, 7.993, 6.92], [-2.517, 3.566, 6.922], [-2.525, 7.107, 6.933], [2.516, 3.567, 6.931], [0.011, 3.579, 6.921], [1.257, 8.004, 6.921], [-0.001, 7.112, 6.934], [-1.256, 4.458, 6.932], [1.256, 0.882, 6.922], [1.266, 4.465, 6.947], [-1.234, 1.81, 8.132], [-0.023, 9.758, 8.142], [-1.289, 8.882, 8.156], [0.032, 2.697, 8.16], [2.53, 6.256, 8.185], [2.522, 2.663, 8.192], [1.247, 8.876, 8.181], [1.25, 1.786, 8.177], [-1.252, 5.338, 8.209], [-2.534, 6.221, 8.216], [-0.005, 6.235, 8.218], [1.279, 5.354, 8.242], [3.804, 4.477, 9.336], [-0.025, 10.642, 9.354], [-1.319, 8.041, 9.441], [1.171, 0.878, 9.424], [2.594, 3.565, 9.454], [-2.497, 3.575, 9.471], [-1.184, 4.452, 9.475], [-2.615, 7.134, 9.489], [0.076, 3.544, 9.463], [1.238, 8.009, 9.48], [-0.078, 7.126, 9.485], [1.365, 4.441, 9.546], [-1.201, 1.837, 10.498], [-0.026, 9.761, 10.588], [-1.225, 8.984, 10.611], [0.004, 2.587, 10.613], [2.635, 6.192, 10.629], [1.173, 8.955, 10.637], [-1.017, 5.255, 10.689], [-2.836, 6.351, 10.744], [2.859, 2.908, 10.744], [-0.313, 6.352, 10.7], [0.942, 1.547, 10.689], [1.643, 5.2, 10.828], [-2.163, 4.611, 12.445], [-2.771, 8.109, 12.567], [0.537, 6.044, 12.544], [3.456, 4.328, 12.656], [0.398, 8.85, 14.262], [0.325, 3.495, 14.319], [2.184, 6.279, 15.752], [-1.453, 6.09, 15.701], [0.387, 0.838, 15.787], [2.902, 2.612, 15.82], [0.408, 8.824, 17.332], [0.362, 3.535, 17.349], [-2.13, 4.404, 18.906], [3.592, 4.327, 18.914], [0.386, 6.18, 18.906], [-2.79, 8.006, 18.893], [0.375, 3.532, 20.46], [0.421, 8.819, 20.476]]}}], "run_times": ["structure search with the learned potential PET-MAD (244 atoms): 1,440 s on 16 vCPUs (AMD EPYC).", "r²SCAN relaxation in our DFT code (244 atoms): 885 s on 16 vCPUs (Intel Xeon).", "r²SCAN single point in our DFT code (244 atoms): 605 s on 16 vCPUs (AMD EPYC)."]}